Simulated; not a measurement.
{"formula": "(C6H8N2)(C6Br2F4)", "space_group": "P-1", "property": "Bader charges", "method": {"name": "r²SCAN+rVV10, with Bader's analysis of the density", "program": "our DFT code", "known_error": "In our tests on over 100 crystals, our DFT code's and VASP's mean charges of an element differed by 0.01 e in the median, and by about 0.3 e at most, in perchlorates, where our DFT code's match a calculation with all the electrons."}, "notes": ["Sites are numbered by element in the order of the structure's list, and are given only where an element's atoms differ by 0.05 e or more.", "A Bader charge is not an oxidation state: in a salt it's usually smaller, and in an alloy it also counts how the atoms share the space.", "Our own script averages the atoms' charges, and gives any maximum of the density on a bond between two like atoms of a non-metal or metalloid to those atoms.", "The remaining notes are on the crystal's structure and ground state.", "In a crystal of molecules, the gap in r²SCAN+rVV10 was typically 35 to 45% narrower than by G₀W₀ in our tests."], "structure": {"cell": {"a": 4.682, "b": 6.52, "c": 10.866, "alpha": 83.39, "beta": 84.09, "gamma": 79.09}, "sites": [["C", "2i", 0.0977, 0.004, 0.3811], ["C", "2i", 0.1678, 0.1447, 0.4558], ["C", "2i", 0.2839, 0.6208, 0.933], ["C", "2i", 0.3502, 0.3047, 0.4061], ["C", "2i", 0.3876, 0.7024, 0.0284], ["C", "2i", 0.395, 0.4181, 0.903], ["H", "2i", 0.1776, 0.0062, 0.2837], ["H", "2i", 0.2177, 0.4624, 0.4019], ["H", "2i", 0.448, 0.2766, 0.3128], ["H", "2i", 0.5232, 0.3027, 0.4667], ["N", "2i", 0.0669, 0.138, 0.5756], ["Br", "2i", 0.2589, 0.3122, 0.7702], ["F", "2i", 0.0732, 0.7408, 0.8697], ["F", "2i", 0.2735, 0.8973, 0.054]], "relaxed_in": "r²SCAN+rVV10", "starting_structure": "a measured one from the Crystallography Open Database"}, "values": {"mean_charges_e": {"C": 0.39, "H": 0.06, "N": -1.29, "Br": 0.07, "F": -0.68}, "charges_of_unlike_sites_e": {"C1": 0.56, "C2": 0.56, "C3": 0.61, "C4": -0.02, "C5": 0.64, "C6": -0.01, "H1": 0.09, "H2": 0.06, "H3": 0.03, "H4": 0.04}, "mean_basin_volumes_Å3": {"C": 9.1, "H": 6.6, "N": 14.9, "Br": 33.5, "F": 15.2}}, "ground_state": {"method": "r²SCAN+rVV10", "program": "our DFT code", "energy_above_hull_meV_per_atom": 345, "magnetic_order": "none"}, "run_times": {"this_property": ["Our DFT code, r²SCAN+rVV10 single point with Bader charges (28 atoms, 140 k-points): 18 s on 16 vCPUs (AMD EPYC)."]}}